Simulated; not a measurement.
{"material": "Pm-3m Ti₃AlN(100) on Im-3m Li(110)", "family": "joints between two conductors", "design": {"substrate": "Li", "film": "Ti3AlN", "fit": 1}, "method": "One abrupt interface between two stoichiometric slabs in vacuum, at 0 K, with the film strained to the substrate. Indices are on the axes of each space group's standard setting. Each crystal was relaxed beforehand in r²SCAN+rVV10 in VASP. The learned potential PET-MAD ranked its faces and endings, and with D3 chose the arrangement, and but for magnetic metals and some other magnets set the film's thinning and inner displacements and each slab's far face, which DFT holds as they are. r²SCAN+rVV10 in our DFT code (PAW, 480 eV, dipole correction) relaxed up to 6 Å on each side of the interface, and the same atoms of each slab alone, for up to three pairs of endings. The values are those of the pair with the highest work of separation less the cost of its two cuts, which is the potential's less what the bare slabs gain in DFT.", "check_against_measurements": {"summary": "The works were compared with published values for 30 pairs. The 6 pairs of solid elements, whose values rest on estimated surface energies, were 0.27 J/m² off (root mean square), but the 24 of a metal on a carbide, nitride or boride, mostly measured as liquid drops and then raised by 28% (the median by which the solid metals' calculated surface energies exceed their liquids' measured surface tensions), were 1.3 J/m² too high on average, and their differences hardly beat predicting none (1.15 against 1.26 J/m²). The work functions of 41 faces, nearly all of elements, were 0.31 eV off, and 0.11 eV too low on average. Works between other compounds, and the distance, are unchecked. About a fifth of the library was added after this comparison: most of its magnets, ordered alloys and semimetals, every crystal of over 24 atoms, and those with Pr, Nd or a noble gas.", "properties": {"work of separation": {"bar": "missed, with an error in a change of 1.18 J/m², against a bar of 0.45 and 1.44 for predicting no change", "least_change_taken_as_resolved": "1.45 J/m²"}, "contact potential": {"bar": "missed, with an error in a change of 0.41 eV, against a bar of 0.30 and 0.82 for predicting no change", "least_change_taken_as_resolved": "0.45 eV"}}}, "warnings": ["Nothing tests how far the two crystals would react in time, or whether this interface could be grown. Other faces, endings or oxygen contents can give very different values."], "caution": "Some of these results are doubtful; see the notes after them.", "substrate": {"formula": "Li", "space_group": "Im-3m", "lattice_lengths_A": [3.474, 3.474, 3.474], "face": "(110)", "cells_in_the_ending": 1, "outer_planes_before_relaxing": "Li, Li at 2.5 Å", "bare_work_function_eV": 3.25}, "film": {"formula": "Ti3AlN", "space_group": "Pm-3m", "lattice_lengths_A": [4.11, 4.11, 4.11], "face": "(100)", "cells_in_the_ending": 1, "outer_planes_before_relaxing": "TiAl, Ti₂N at 2.1 Å", "on_the_relaxed_bare_face": "each element's outermost atom lies at a depth of 0.0 Å for Ti, 0.0 Å for Al and 2.0 Å for N", "note": "The lattice lengths are the unstrained crystal's, and the bare levels the strained film's.", "bare_work_function_eV": 4.08}, "fit": "5 cells of Ti₃AlN(100) on 10 of Li(110), with [011] along [1-13], in 85.3 Å² and 125 atoms; the film is strained by +2.2% and −1.1% in the plane and −0.4% along its normal", "values": {"work_of_separation_J_per_m2": 1.78, "shortest_distance_across_A": 2.91, "contact_potential_eV": 0.82}, "standard_errors": {"work_of_separation_J_per_m2": 0.02, "contact_potential_eV": 0.14, "shortest_distance_across_A": 0.5}, "definitions": {"work_of_separation_J_per_m2": "The energy to part the interface into two relaxed slabs, with the film still strained.", "shortest_distance_across_A": "The shortest distance between an atom of the substrate and one of the film.", "contact_potential_eV": "The film's work function less the substrate's, on the bare faces that join.", "standard_errors": "Rough allowances for tied endings, a field in a slab, charge in r²SCAN's bands or a semimetal's gap on the k-mesh. They aren't statistical, and leave out the method's own error."}, "search": ["the learned potential PET-MAD, with D3's dispersion, relaxed 32 placings of 2 pairs of endings, and has a work of separation of 1.91 J/m² for this one", "Ti₃AlN ends, before relaxing and in one cell of its face, in TiAl, Ti₂N at 2.1 Å"], "other_endings": ["in the same DFT with Ti₃AlN ending in Ti₂N, TiAl at 2.1 Å, which ranks 0.07 J/m² behind: contact potential +0.54 eV and work of separation 1.74 J/m², with a bare work function of 3.79 eV for Ti₃AlN and N–Li nearest across (its joined cell's furthest atom, of Li, moved 1.88 Å; less sure, for a rearranged joined cell and a slab that may have changed form)", "another pair of endings ties with the first, in this ranking or in the potential's alone, so its values could have come first"], "bonding": "shortest distance across 2.91 Å (Al–Li, the film's atom first); contacts within 1.17 times their covalent radii and 0.7 Å of both atoms' shortest: Al–Li 1.2 per nm² at 2.91 Å, Ti–Li 23.4 per nm² at 2.95–3.06 Å", "structure": {"cell_A": [[1.003, 5.673, 0.0], [-15.042, 0.0, 0.0], [0.0, 0.0, 35.84]], "symbols": "Li Li Li Li Li Li Li Li Li Li Li Li Li Li Li Li Li Li Li Li Li Li Li Li Li Li Li Li Li Li Li Li Li Li Li Li Li Li Li Li Li Li Li Li Li Li Li Li Li Li Ti Ti N Ti Al Ti Ti N Ti Al Ti Ti N Ti Al Ti Ti N Ti Al Ti Ti N Ti Al Ti Ti N Ti Al Ti Ti N Ti Al Ti Ti N Ti Al Ti Ti N Ti Al Ti Ti N Ti Al Ti Ti N Ti Al Ti Ti N Ti Al Ti Ti N Ti Al Ti Ti N Ti Al Ti Ti N Ti Al", "substrate_atoms": 50, "positions_from_the_learned_potential_A": [[-12.04, 0.02, 6.88], [-11.03, 1.42, 9.24], [-12.03, -0.0, 11.65], [-10.53, 1.41, 14.15], [-11.99, 0.17, 16.5], [-13.05, 2.85, 6.88], [-12.03, 4.26, 9.24], [-13.04, 2.84, 11.65], [-12.5, 4.52, 14.15], [-14.4, 3.49, 16.5], [-9.03, 0.02, 6.88], [-8.02, 1.42, 9.24], [-8.02, 5.67, 11.65], [-7.56, 1.01, 14.09], [-8.05, 5.35, 16.5], [-10.04, 2.85, 6.88], [-9.02, 4.26, 9.24], [-10.03, 2.84, 11.65], [-9.48, 4.2, 14.1], [-11.49, 3.01, 16.52], [-6.03, 0.02, 6.88], [-5.01, 1.42, 9.24], [-6.02, -0.0, 11.65], [-4.46, 1.07, 14.09], [-5.11, 4.86, 16.5], [-7.03, 2.85, 6.88], [-6.01, 4.26, 9.24], [-7.02, 2.84, 11.65], [-6.55, 3.78, 14.22], [-8.57, 2.51, 16.5], [-3.02, 0.02, 6.88], [-2.0, 1.42, 9.24], [-3.01, -0.0, 11.65], [-1.38, 1.96, 14.22], [-2.81, 1.3, 16.55], [-4.02, 2.85, 6.88], [-3.0, 4.26, 9.24], [-4.01, 2.84, 11.65], [-3.58, 3.97, 14.08], [-5.66, 2.01, 16.53], [-0.01, 0.02, 6.88], [-14.03, 1.42, 9.24], [0.0, 0.0, 11.65], [-13.5, 1.72, 14.15], [0.09, 0.64, 16.51], [-1.01, 2.85, 6.88], [0.0, 4.26, 9.24], [-1.0, 2.84, 11.65], [-0.5, 4.75, 14.07], [-2.23, 4.16, 16.54], [-8.07, 5.29, 28.63], [-11.99, 0.18, 28.63], [-10.28, 1.32, 28.96], [-10.28, 1.32, 26.78], [-9.78, 4.16, 26.79], [-8.08, 5.29, 24.74], [-11.99, 0.18, 24.74], [-10.28, 1.32, 24.74], [-10.29, 1.32, 22.71], [-9.78, 4.16, 22.71], [-8.08, 5.3, 20.66], [-11.99, 0.18, 20.64], [-10.29, 1.32, 20.69], [-10.27, 1.33, 18.68], [-9.78, 4.16, 18.64], [-14.89, 0.75, 28.63], [-2.76, 1.32, 28.63], [-1.06, 2.45, 28.96], [-1.06, 2.45, 26.78], [-0.55, 5.29, 26.79], [-14.9, 0.75, 24.74], [-2.76, 1.32, 24.74], [-1.06, 2.45, 24.74], [-1.05, 2.45, 22.71], [-0.55, 5.29, 22.71], [-14.9, 0.74, 20.66], [-2.76, 1.32, 20.66], [-1.06, 2.45, 20.7], [-1.06, 2.43, 18.69], [-0.56, 5.28, 18.66], [-11.48, 3.02, 28.63], [-14.39, 3.59, 28.63], [-12.69, 4.72, 28.96], [-12.69, 4.72, 26.78], [-13.19, 1.89, 26.79], [-11.49, 3.02, 24.74], [-14.4, 3.59, 24.74], [-12.69, 4.72, 24.74], [-12.68, 4.72, 22.71], [-13.19, 1.88, 22.71], [-11.49, 3.02, 20.65], [-14.39, 3.57, 20.65], [-12.69, 4.72, 20.69], [-12.69, 4.7, 18.68], [-13.2, 1.87, 18.64], [-5.67, 1.88, 28.63], [-8.58, 2.45, 28.63], [-6.87, 3.59, 28.96], [-6.87, 3.59, 26.78], [-7.37, 0.75, 26.79], [-5.67, 1.89, 24.74], [-8.58, 2.45, 24.74], [-6.87, 3.59, 24.74], [-6.88, 3.6, 22.71], [-7.38, 0.76, 22.71], [-5.67, 1.9, 20.67], [-8.58, 2.46, 20.65], [-6.88, 3.6, 20.7], [-6.86, 3.63, 18.68], [-7.37, 0.78, 18.65], [-2.26, 4.15, 28.63], [-5.17, 4.72, 28.63], [-4.46, 0.18, 28.96], [-4.47, 0.19, 26.78], [-3.96, 3.02, 26.79], [-2.26, 4.16, 24.74], [-5.17, 4.72, 24.74], [-4.47, 0.19, 24.74], [-4.46, 0.19, 22.71], [-3.96, 3.02, 22.71], [-2.26, 4.16, 20.67], [-5.17, 4.73, 20.66], [-4.47, 0.19, 20.71], [-4.47, 0.21, 18.7], [-3.96, 3.04, 18.67]], "relaxed_positions_A": [[-12.04, 0.02, 6.88], [-11.03, 1.42, 9.24], [-12.03, 0.0, 11.65], [-10.56, 1.43, 14.15], [-12.0, 0.16, 16.47], [-13.05, 2.85, 6.88], [-12.03, 4.26, 9.24], [-13.04, 2.84, 11.65], [-12.47, 4.47, 14.14], [-14.37, 3.47, 16.48], [-9.03, 0.02, 6.88], [-8.02, 1.42, 9.24], [-8.02, 5.67, 11.65], [-7.57, 1.02, 14.07], [-8.05, 5.35, 16.49], [-10.04, 2.85, 6.88], [-9.02, 4.26, 9.24], [-10.03, 2.84, 11.65], [-9.43, 4.2, 14.07], [-11.48, 3.0, 16.5], [-6.03, 0.02, 6.88], [-5.01, 1.42, 9.24], [-6.02, 0.0, 11.65], [-4.45, 1.11, 14.08], [-5.14, 4.85, 16.5], [-7.03, 2.85, 6.88], [-6.01, 4.26, 9.24], [-7.02, 2.84, 11.65], [-6.53, 3.77, 14.21], [-8.58, 2.51, 16.48], [-3.02, 0.02, 6.88], [-2.0, 1.42, 9.24], [-3.01, 0.0, 11.65], [-1.4, 1.98, 14.22], [-2.81, 1.31, 16.53], [-4.02, 2.85, 6.88], [-3.0, 4.26, 9.24], [-4.01, 2.84, 11.65], [-3.58, 4.03, 14.07], [-5.66, 1.99, 16.52], [-0.01, 0.02, 6.88], [-14.03, 1.42, 9.24], [0.0, 0.0, 11.65], [-13.56, 1.67, 14.1], [0.08, 0.63, 16.5], [-1.01, 2.85, 6.88], [0.0, 4.26, 9.24], [-1.0, 2.84, 11.65], [-0.47, 4.75, 14.07], [-2.22, 4.16, 16.54], [-8.07, 5.29, 28.64], [-11.99, 0.19, 28.65], [-10.28, 1.32, 28.98], [-10.28, 1.32, 26.79], [-9.78, 4.16, 26.8], [-8.08, 5.29, 24.75], [-11.99, 0.19, 24.75], [-10.28, 1.32, 24.75], [-10.28, 1.32, 22.72], [-9.78, 4.16, 22.73], [-8.08, 5.3, 20.75], [-11.99, 0.18, 20.73], [-10.28, 1.32, 20.67], [-10.28, 1.32, 18.68], [-9.78, 4.16, 18.65], [-14.89, 0.75, 28.64], [-2.76, 1.32, 28.65], [-1.05, 2.45, 28.98], [-1.06, 2.46, 26.79], [-0.55, 5.29, 26.8], [-14.9, 0.76, 24.75], [-2.76, 1.32, 24.75], [-1.06, 2.46, 24.75], [-1.05, 2.45, 22.72], [-0.55, 5.29, 22.73], [-14.9, 0.74, 20.75], [-2.76, 1.32, 20.75], [-1.06, 2.45, 20.67], [-1.05, 2.43, 18.69], [-0.56, 5.27, 18.67], [-11.48, 3.02, 28.64], [-14.39, 3.59, 28.65], [-12.69, 4.72, 28.98], [-12.69, 4.73, 26.79], [-13.19, 1.89, 26.8], [-11.49, 3.02, 24.75], [-14.4, 3.59, 24.75], [-12.69, 4.72, 24.75], [-12.69, 4.72, 22.72], [-13.19, 1.88, 22.73], [-11.48, 3.02, 20.75], [-14.39, 3.57, 20.74], [-12.69, 4.72, 20.67], [-12.69, 4.7, 18.68], [-13.19, 1.87, 18.65], [-5.67, 1.89, 28.64], [-8.58, 2.45, 28.65], [-6.87, 3.59, 28.98], [-6.87, 3.59, 26.79], [-7.37, 0.75, 26.8], [-5.67, 1.89, 24.75], [-8.58, 2.45, 24.75], [-6.87, 3.59, 24.75], [-6.88, 3.59, 22.72], [-7.38, 0.76, 22.73], [-5.67, 1.9, 20.76], [-8.58, 2.46, 20.73], [-6.87, 3.6, 20.67], [-6.87, 3.62, 18.68], [-7.37, 0.78, 18.66], [-2.26, 4.15, 28.64], [-5.17, 4.72, 28.65], [-4.46, 0.18, 28.98], [-4.47, 0.19, 26.79], [-3.96, 3.02, 26.8], [-2.26, 4.16, 24.75], [-5.17, 4.72, 24.75], [-4.47, 0.19, 24.75], [-4.47, 0.19, 22.72], [-3.96, 3.03, 22.73], [-2.26, 4.16, 20.76], [-5.17, 4.74, 20.74], [-4.47, 0.19, 20.68], [-4.47, 0.2, 18.7], [-3.96, 3.04, 18.67]], "largest_force_eV_per_A": 0.071}, "notes_on_the_results": {"warnings": ["The joined cell has rearranged, moving an atom of Li in Li by 1.8 Å, and another search could end elsewhere.", "In the joined cell, through much of the slab of Li, some distances between neighbours have changed by about 0.4 Å beyond any strain, so it may no longer have the structure that is named."]}, "run_times": ["structure search with the learned potential PET-MAD and D3 (125 atoms): 220 s on 16 vCPUs (AMD EPYC).", "r²SCAN+rVV10 relaxation of a slab in our DFT code, 4 runs (75 to 125 atoms): 89 to 387 s each on 16 vCPUs (Intel Xeon).", "r²SCAN+rVV10 single point of a slab in our DFT code, 5 runs (50 to 125 atoms): 14 to 266 s each on 16 vCPUs (AMD EPYC, Intel Xeon).", "r²SCAN+rVV10 relaxation of a slab in our DFT code (50 atoms): 32 s on 16 vCPUs (AMD EPYC)."]}